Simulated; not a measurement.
{"formula": "Mn3OF8", "space_group": "Cc", "property": "orbital make-up of the electronic states", "method": {"name": "r²SCAN+U (U = 1.7 eV on Mn), with Löwdin's projections of the states", "program": "our DFT code", "known_error": "In our tests on eleven compounds of Cr to Ni, VASP's U, which acts on other orbitals than our DFT code's, gave the d states 1 to 9 points more of the valence edge, in one made the lowest empty state another band's, and moved the d states' centre up by up to 0.4 eV and the anion's p down by up to 0.6 in the five where those were compared, while another choice of orbitals often changes a share by 10 to 60% of itself."}, "notes": ["Our DFT code projects the states on free atoms' orbitals, made orthogonal by Löwdin's method, and our own script averages over energy, so counts and shares are approximate.", "A shell's centre is the mean energy of the middle 80% of its filled states, over all its element's atoms, and its marks are the means around their 10% and 90% points. Its count includes its share of the bonds, so a formally empty shell has one too.", "What a shell has below the lowest energy that is counted, as in the 2s bands of N, O and F, is left out, so its count can be short.", "Energies are from the valence-band top, and states are counted down to −12 eV. A shell may have gaps between its marks, so its centre is a mean and needn't be a level. Weight in a distant band can pull a mark far out, and the centre too.", "The U lowers the filled states of the shell that it acts on and raises the empty ones, so these figures depend on its size.", "The shares of the highest filled and the lowest empty state are means over any states that are degenerate with them. Those within 0.3 eV can differ, since a flatter band nearby can outweigh that state.", "The rest of the states lies in shells that aren't named, such as most elements' outer s, or in no orbital, as between the atoms. Most metals' empty p shells aren't projected on, so their neighbours' counts and shares take in part of that weight.", "The remaining notes are on the crystal's structure and ground state.", "In our tests on five chlorides and bromides, the gap in r²SCAN with a U was up to 1.5 eV too narrow. We have tested no fluoride, whose gap may be several eV too narrow.", "r²SCAN+U can choose the wrong magnetic order, or give one to a crystal that really has none."], "caution": "The crystal's structure or ground state is in some doubt; see the notes after the results.", "structure": {"cell": {"a": 8.558, "b": 4.969, "c": 13.345, "beta": 91.76}, "sites": [["Mn", "4a", 0, 0.0183, 0], ["Mn", "4a", 0.1625, 0.4559, 0.1554], ["Mn", "4a", 0.3282, 0.0352, 0.827], ["O", "4a", 0.1532, 0.1726, 0.0783], ["F", "4a", 0.0075, 0.3492, 0.2366], ["F", "4a", 0.0251, 0.3459, 0.5813], ["F", "4a", 0.1537, 0.0985, 0.4113], ["F", "4a", 0.1885, 0.2239, 0.7453], ["F", "4a", 0.3087, 0.2863, 0.2416], ["F", "4a", 0.329, 0.3908, 0.5849], ["F", "4a", 0.3515, 0.3452, 0.9121], ["F", "4a", 0.4646, 0.1476, 0.4077]], "relaxed_in": "r²SCAN+U (U = 1.7 eV on Mn)", "starting_structure": "a calculated one from the Materials Project"}, "values": {"filled_shells": {"Mn 3d": {"electrons_per_atom": 4.7, "centre_eV": -3.96, "lower_mark_eV": -6.4, "upper_mark_eV": -1.1}, "O 2p": {"electrons_per_atom": 4.8, "centre_eV": -2.32, "lower_mark_eV": -5.2, "upper_mark_eV": -0.2}, "F 2p": {"electrons_per_atom": 5.6, "centre_eV": -4.03, "lower_mark_eV": -6.2, "upper_mark_eV": -2.3}}, "shares_within_0.3_eV_of_the_valence_band_top_percent": {"O 2p": 43, "Mn 3d": 36, "F 2p": 19, "the rest": 3}, "shares_within_0.3_eV_of_the_conduction_band_bottom_percent": {"Mn 3d": 62, "F 2p": 23, "O 2p": 9, "the rest": 5}, "shares_of_the_highest_filled_state_percent": {"Mn 3d": 47, "F 2p": 30, "O 2p": 20, "the rest": 3}, "shares_of_the_lowest_empty_state_percent": {"Mn 3d": 63, "F 2p": 24, "O 2p": 8, "the rest": 5}, "other_spins_edge_below_the_valence_band_top_eV": 1.03, "other_spins_edge_above_the_conduction_band_bottom_eV": 1.83, "top_and_bottom_have_opposite_spins": false}, "ground_state": {"method": "r²SCAN+U", "program": "our DFT code", "energy_above_hull_meV_per_atom": 53, "magnetic_order": "ferromagnetic"}, "notes_on_the_results": {"notes": ["The remaining notes are on the crystal's structure and ground state.", "The electrons with a U may settle in several states, and this is the lowest that a search found in this cell."]}, "run_times": {"this_property": ["Our DFT code, r²SCAN+U single point with density of states (24 atoms, 147 k-points, 845-point k-mesh for the density of states, spin-polarised): 4.0 min on 16 vCPUs (AMD EPYC)."]}}